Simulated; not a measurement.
{"formula": "Mg2HgCdS4", "space_group": "I-42m", "property": "point defect", "of": {"defect": "S vacancy"}, "method": {"name": "HSE06 supercell at one k-point, with the atoms held where r²SCAN left them after a search in PBEsol, and corrected for its size", "program": "VASP 6.6.1, with our DFT code for the band gap and the permittivities, and pydefect 0.10.1 for the correction", "known_error": "Seven anion vacancies' levels were 0.5 eV from measured ones on average."}, "notes": ["Charges from +2 to 0 were calculated, in a supercell of 48 atoms whose images lie 10.8 Å apart. There, at one mean-value k-point, away from Γ, VASP relaxed seven defect structures with PBEsol, and then, with r²SCAN, the best at each charge that the defect held. A relaxation stops, often at its first step in the second functional, once it is predicted to gain under 4 meV more in the first or 8 meV in the second, and that gain is counted. One that runs out of steps may have up to 50 meV left. The size correction (after Kumagai and Oba) uses a static permittivity of 8.8 to 9.6 by axis.", "VASP then ran HSE06 on three of the defect's structures and on the perfect cell, with the atoms held. Those are the states that were stable in r²SCAN or might become so, and the hybrid hasn't tested any other charge. The valence-band top is the perfect cell's highest level, moved by r²SCAN's step from its k-point to the true top, and the gap of 2.6 eV is HSE06's by our DFT code. These values leave out spin–orbit coupling, which hardly changes the ground state's gap.", "Only the nearest neighbours are listed, so longer bonds may be left out.", "The remaining notes are on the crystal's structure and ground state.", "The gap in r²SCAN is typically 20 to 30% too narrow, by our tests."], "caution": "Some of these results are doubtful; see the notes after them.", "values": {"host_band_gap_eV": 2.58, "stable_charges": [2, 0], "further_charges_may_be_stable": true, "transition_levels": [{"charges": "+2/0", "above_valence_band_eV": 1.41, "below_conduction_band_eV": 1.18}]}, "structure": {"cell": {"a": 5.799, "c": 11.475}, "sites": [["Mg", "4d", 0, 0.5, 0.25], ["Hg", "2a", 0, 0, 0], ["Cd", "2b", 0, 0, 0.5], ["S", "8i", 0.2479, 0.2479, 0.3673]], "relaxed_in": "r²SCAN", "starting_structure": "a calculated one from the Alexandria database"}, "ground_state": {"method": "r²SCAN", "program": "our DFT code", "energy_above_hull_meV_per_atom": 27, "magnetic_order": "none"}, "notes_on_the_results": {"notes": ["As the Fermi level rises through the gap, the defect's charge goes from +2 to 0. (+2/0) lies 1.41 eV above the valence-band top and 1.18 eV below the conduction-band bottom. It takes more than one electron at once (negative U), and there the charge +1 lies 0.54 eV higher. No negative state was found to be stable in the gap.", "Counting from the valence-band top, the study from r²SCAN's energies, in the same gap, has (+2/0) at 1.23 eV.", "At a charge of +2, its 2 nearest Mg (at first 2.45 Å away) move about 0.6 Å outwards, its nearest Cd (at first 2.54 Å away) moves about 0.6 Å outwards, and its nearest Hg (at first 2.57 Å away) moves about 0.65 Å outwards. At a charge of 0, one Hg atom nearby moves 1.1 Å towards the site, and then has 3 S at 2.87 to 2.93 Å, 1 Cd at 2.94 Å and 2 Mg at 3.35 to 3.40 Å.", "No run was made at a negative charge, since the search stops where PBEsol shows no level of the defect's own for more electrons, so such a state isn't ruled out.", "HSE06 often makes so wide a gap too narrow, by a few tenths of an eV or, in the widest, by over 2 eV, so levels may lie further from one edge or both than is given, and one just inside the true gap may be missed."]}, "run_times": {"this_property": ["Our DFT code, r²SCAN single point (8 atoms, 75 k-points): 7 s on 4 vCPUs (AMD EPYC).", "Our DFT code, HSE06 single point with band energies (8 atoms, 75 k-points, bands at 1 k-point): 42 s on 16 vCPUs (AMD EPYC).", "Our DFT code, r²SCAN single point with band energies (8 atoms, 5×5×5 k-mesh, bands at 4 k-points): 7 s on 4 vCPUs (AMD EPYC).", "Our DFT code, r²SCAN DFPT Γ-point phonons, permittivity and Born charges with their ground state (8 atoms, 75 k-points, further k-points of its own for the field's response): 22 s on 16 vCPUs (AMD EPYC).", "pydefect, finite-size charge corrections, 8 runs: 2 to 4 s each on 4 vCPUs, summing to 23 s.", "Its runs, timed or not, include those on the perfect crystal, and the semilocal search for the defect's structures."]}}